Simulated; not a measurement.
{"formula": "C14H13AgF6N5P", "space_group": "P-1", "property": "relaxed structure and formation energy", "method": {"name": "r²SCAN+rVV10", "program": "dft", "known_error": "On molecular and organic crystals with hydrogen in our tests, none with a Hubbard U, it put 14 formation energies 0.1 eV per atom below their measured enthalpies, and made volumes 5% too small, on average. Its competing phases and elements may have used any of our builds. Put on one zero, their energies agreed within 0.13 meV per atom in nine of ten, but about one magnetic run in fifty ended in another state."}, "notes": ["The hull is built from a list of measured and predicted phases of these elements, in the same method. Most of those were relaxed by a learned potential and then loosely by DFT, which in a few left the potential's cell as it was.", "In our tests the cohesive energies of 22 transition metals missed by 0.4 eV per atom on average, and a compound carries its elements' errors in proportion.", "The formation energy leaves out zero-point energy, which matters with so much hydrogen.", "An organic compound can lie far above the hull and still keep, since its bonds change only over high barriers.", "The groups are judged by their atoms' distances, and leave out bonds to metals.", "A label such as C1 counts that element's sites, in the structure's order.", "The formation energy is relative to fcc Ag, graphite, black P (measured enthalpies usually start from red P or else from white P, which lies higher), N₂ molecules, H₂ molecules and F₂ molecules.", "Our list of phases has no other structure of this formula, so none was compared.", "r²SCAN+rVV10 puts Cu's and Ag's filled d levels too high, so such a compound's gap is typically 0.6 to 1.1 eV too narrow, and can close."], "structure": {"cell": {"a": 7.744, "b": 10.187, "c": 11.397, "alpha": 75.28, "beta": 70.71, "gamma": 80.02}, "sites": [["Ag", "2i", 0.1849, 0.4195, 0.5037], ["C", "2i", 0.0474, 0.3452, 0.0844], ["C", "2i", 0.0915, 0.2761, 0.2005], ["C", "2i", 0.1089, 0.1341, 0.2365], ["C", "2i", 0.1152, 0.3504, 0.2805], ["C", "2i", 0.1443, 0.0732, 0.3507], ["C", "2i", 0.1619, 0.1546, 0.4258], ["C", "2i", 0.1656, 0.7245, 0.2247], ["C", "2i", 0.2106, 0.8102, 0.0992], ["C", "2i", 0.3173, 0.6693, 0.5397], ["C", "2i", 0.3343, 0.4802, 0.6986], ["C", "2i", 0.3793, 0.7492, 0.5966], ["C", "2i", 0.3994, 0.5527, 0.7613], ["C", "2i", 0.4191, 0.6913, 0.7097], ["C", "2i", 0.4387, 0.4806, 0.8782], ["P", "2i", 0.3561, 0.0646, 0.7859], ["N", "2i", 0.022, 0.4763, 0.0561], ["N", "2i", 0.1303, 0.6554, 0.3254], ["N", "2i", 0.1483, 0.2916, 0.3905], ["N", "2i", 0.2926, 0.5372, 0.5908], ["N", "2i", 0.4853, 0.5435, 0.946], ["H", "2i", 0.0347, 0.2834, 0.0227], ["H", "2i", 0.0945, 0.0736, 0.1753], ["H", "2i", 0.0862, 0.8687, 0.0816], ["H", "2i", 0.106, 0.4605, 0.2546], ["H", "2i", 0.162, 0.9634, 0.3806], ["H", "2i", 0.1908, 0.1116, 0.5156], ["H", "2i", 0.2739, 0.7475, 0.0282], ["H", "2i", 0.2854, 0.7104, 0.451], ["H", "2i", 0.3088, 0.8797, 0.0905], ["H", "2i", 0.314, 0.3734, 0.7368], ["H", "2i", 0.397, 0.8552, 0.5519], ["H", "2i", 0.4255, 0.3709, 0.908], ["H", "2i", 0.4656, 0.7512, 0.7576], ["F", "2i", 0.1975, 0.9626, 0.828], ["F", "2i", 0.2318, 0.1815, 0.7139], ["F", "2i", 0.259, 0.122, 0.9151], ["F", "2i", 0.4512, 0.01, 0.6555], ["F", "2i", 0.4792, 0.9489, 0.8568], ["F", "2i", 0.4862, 0.8321, 0.2563]], "relaxed_in": "r²SCAN+rVV10", "before_relaxation": {"source": "a measured one from the Crystallography Open Database", "space_group": "P-1", "cell": {"a": 7.917, "b": 10.416, "c": 11.357, "alpha": 75.58, "beta": 70.66, "gamma": 81.11}, "sites": [["Ag", "2i", 0.1953, 0.4217, 0.4985], ["C", "2i", 0.0484, 0.3502, 0.0815], ["C", "2i", 0.0921, 0.2817, 0.1977], ["C", "2i", 0.1085, 0.1436, 0.2319], ["C", "2i", 0.1164, 0.3541, 0.2776], ["C", "2i", 0.1449, 0.0847, 0.3447], ["C", "2i", 0.1646, 0.1635, 0.4196], ["C", "2i", 0.1674, 0.7235, 0.2258], ["C", "2i", 0.215, 0.8118, 0.1011], ["C", "2i", 0.3153, 0.6678, 0.5438], ["C", "2i", 0.3354, 0.4823, 0.6982], ["C", "2i", 0.3746, 0.7454, 0.6027], ["C", "2i", 0.3977, 0.5527, 0.7624], ["C", "2i", 0.4149, 0.6887, 0.7139], ["C", "2i", 0.4383, 0.482, 0.8789], ["P", "2i", 0.3523, 0.0725, 0.7796], ["N", "2i", 0.0213, 0.4767, 0.0572], ["N", "2i", 0.1325, 0.6538, 0.3219], ["N", "2i", 0.151, 0.2972, 0.3869], ["N", "2i", 0.2938, 0.5379, 0.591], ["N", "2i", 0.4846, 0.5434, 0.9458], ["H", "2i", 0.0402, 0.3008, 0.0239], ["H", "2i", 0.095, 0.091, 0.1787], ["H", "2i", 0.1068, 0.8636, 0.0863], ["H", "2i", 0.1079, 0.4484, 0.2532], ["H", "2i", 0.1562, 0.9906, 0.3706], ["H", "2i", 0.1888, 0.1218, 0.4975], ["H", "2i", 0.2694, 0.7593, 0.0353], ["H", "2i", 0.2888, 0.7083, 0.4665], ["H", "2i", 0.3009, 0.8722, 0.0973], ["H", "2i", 0.3218, 0.3901, 0.7322], ["H", "2i", 0.3873, 0.8373, 0.5663], ["H", "2i", 0.4301, 0.3885, 0.9054], ["H", "2i", 0.4535, 0.7406, 0.7568], ["F", "2i", 0.1968, 0.9751, 0.8209], ["F", "2i", 0.2394, 0.1837, 0.7048], ["F", "2i", 0.2591, 0.1313, 0.9039], ["F", "2i", 0.4462, 0.0152, 0.6538], ["F", "2i", 0.4659, 0.9614, 0.8528], ["F", "2i", 0.4907, 0.8306, 0.262]]}}, "values": {"formation_energy_eV_per_atom": -0.477, "energy_above_hull_meV_per_atom": 258, "cohesive_energy_eV_per_atom": 4.83, "band_gap_eV": 2.08, "gap_is_direct": false, "least_direct_gap_eV": 2.12, "density_g_per_cm3": 2.05, "volume_Å3_per_atom": 10.21, "magnetic_order": "none", "covalent_groups_of_non_metals_per_formula_unit": {"C12H10N4": 1, "C2H3N": 1, "PF6": 1}, "dimensions_of_bonding": 2, "is_polar": false, "nearest_neighbours_Å": {"C–H": 1.08, "C–N": 1.16, "C–C": 1.38, "P–F": 1.61, "Ag–N": 2.15}, "neighbours": {"Ag": "4 N (2 at 2.15 to 2.16 and 2 at 2.66 to 2.80 Å, the nearest two 166° apart) and 1 Ag at 3.06 Å [AgN₄, with angles of 88 to 166°]", "C1, C4, C6, C9, C10 and C14": "1 H at 1.08 to 1.09 Å, 1 N at 1.29 to 1.35 Å and 1 C at 1.38 to 1.45 Å (N–C–C 120 to 123°)", "C2 and C12": "3 C at 1.39 to 1.45 Å", "C3, C5, C11 and C13": "1 H at 1.08 Å and 2 C at 1.38 to 1.40 Å (C–C–C 119°)", "C7": "1 N at 1.16 Å and 1 C at 1.44 Å (N–C–C 180°)", "C8": "3 H at 1.09 Å and 1 C at 1.44 Å", "P": "6 F (1 at 1.61, 4 at 1.62 and 1 at 1.63 Å)", "N1 and N5": "1 C at 1.29 Å and 1 N at 1.38 Å (C–N–N 112°)", "N2": "1 C at 1.16 Å and 2 Ag at 2.66 and 2.80 Å", "N3 and N4": "2 C at 1.33 to 1.35 Å (119° apart) and 1 Ag at 2.15 to 2.16 Å", "H1, H2, H3, H4, H5, H6, H7, H8, H9, H10, H11, H12 and H13": "1 C at 1.08 to 1.09 Å", "F1, F2, F3, F4, F5 and F6": "1 P at 1.61 to 1.63 Å"}, "shortest_distances_of_other_pairs_Å": {"Ag–F": 3.01, "Ag–C": 3.03}, "lowest_mixture_of_other_formulas": [{"formula": "NH4F", "space_group": "P-43m", "share_of_atoms": 0.4, "formation_energy_eV_per_atom": -0.962, "structure_is_from": "our own calculations"}, {"formula": "C", "share_of_atoms": 0.35}, {"formula": "PNH3F5", "space_group": "P2_1/c", "share_of_atoms": 0.167, "formation_energy_eV_per_atom": -1.989, "structure_is_from": "the Materials Project"}, {"formula": "PN2H", "space_group": "P2_12_12_1", "share_of_atoms": 0.033, "formation_energy_eV_per_atom": -0.521, "structure_is_from": "the Materials Project"}, {"formula": "N2", "space_group": "P4_2/mnm", "share_of_atoms": 0.025, "formation_energy_eV_per_atom": -0.047, "structure_is_from": "the Materials Project"}, {"formula": "Ag", "share_of_atoms": 0.025}], "energy_above_that_mixture_meV_per_atom": 258}, "measured": ["Measured at 98 K: a = 7.917 Å, b = 10.416 Å, c = 11.357 Å, α = 75.58°, β = 70.66° and γ = 81.11° (Broker and Tiekink, Acta Crystallographica E, 2007; COD 2215505). The relaxed volume is 4.3% smaller. In the measured cell, the relaxed fractional coordinates put every atom but H within 0.17 Å of its measured place, and every H within 0.29 Å. A measured place of H is often rough, above all where it was found with X-rays, which hardly see H and put it too near the atom that it is bonded to. One C atom's nearest N in the measured crystal lies at 1.12 Å, and in the relaxed one those two lie 1.16 Å apart. Either the calculation or the measurement may be at fault, since published coordinates are often much less sure than the cell."], "notes_on_the_results": {"notes": ["DFT reaches this structure both by itself and after a learned potential has taken the relaxation's first steps. No distortion of lower symmetry was looked for, except any that an order of spins or orbitals brings, so the crystal may be unstable against one.", "Through its 4 N, Ag shares an edge with 1 Ag. Through its 6 F, P shares no corner. That count leaves out C.", "The strongest bonds, judged by their lengths, form layers and separate PF₆ groups, and the shortest contact between those is H–F at 2.26 Å. Between atoms other than H it is C–F at 2.96 Å.", "The NH₄F in the mixture lies 11 meV per atom below a measured form, which is in space group P6_3mc (COD 2107259).", "No moments survive from a start with parallel spins.", "The band gap is indirect, from the zone-boundary point k = (0, 0, 0.5) to Γ. At their nearest, the two edges' k-points lie 0.30 Å⁻¹ apart. The least direct gap lies at Γ. Here k is in the reciprocal axes of the conventional cell."]}, "run_times": {"relaxation_and_ground_state": ["The learned potential PET-MAD, first guess at the structure, which DFT may not use (80 atoms): 59 s on 4 vCPUs (AMD EPYC).", "r²SCAN+rVV10 single point, 2 runs (80 atoms, 12 k-points, spin-polarised): 18 to 19 s each on 16 vCPUs (AMD EPYC).", "r²SCAN+rVV10 relaxation, 5 runs (80 atoms): from 15 s (12 k-points, 2 steps) to 61 s (12 k-points, 15 steps) on 16 vCPUs (AMD EPYC), summing to 3.1 min.", "r²SCAN+rVV10 single point with band energies, 2 runs (80 atoms, 12 k-points): 21 s (bands at 29 k-points) and 50 s (bands at 83 k-points) on 16 vCPUs (AMD EPYC).", "Together these used 83 vCPU-minutes."]}}